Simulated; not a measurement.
{"formula": "K3H5P4O14", "space_group": "C2/c", "property": "surface energy and band edges", "of": {"face": "(1 1 0)", "termination": "H (out of KHPO2), with half a plane of O at 0.76 Å, HPO at 2.17 Å, K at 2.54 Å, O at 2.72 Å, O at 2.81 Å, O at 2.94 Å, half a plane of O at 3.41 Å, HPO at 3.77 Å, KPO2 (out of KHPO2) at 4.26 Å and O at 4.43 Å beneath it as cut"}, "method": {"name": "r²SCAN on a slab, with HSE06 for the band edges that are marked so", "program": "dft", "known_error": "In our tests on ten faces, ionisation energies were on average 0.4 eV off in HSE06 and 0.8 in r²SCAN, and up to 1.1 and 1.7 too low (MgO), and seven faces' affinities 0.3 and 0.4 eV off on average, and up to 0.9 and 1.2; the surface energy is untested."}, "notes": ["The band edges are the crystal's own, and leave out the face's states in the gap.", "The cut isn't flat, but goes round some atoms.", "The cut breaks 13.6 K–O (2.81 to 2.95 Å) bonds per nm², besides 4.5 H···O (1.56 to 1.58 Å) hydrogen bonds, for the two new faces together.", "The slab is bare and stoichiometric. A learned potential (PET-OMat) chose its cut and starting positions, from which r²SCAN relaxed it, with its middle held. A reconstruction may have been missed.", "The remaining notes are on the crystal's structure and ground state.", "The gap in r²SCAN is typically 20 to 30% too narrow, by our tests."], "caution": "Some of these results are doubtful; see the notes after them.", "structure": {"cell": {"a": 17.195, "b": 8.937, "c": 10.949, "beta": 128.98}, "sites": [["K", "4e", 0, 0.4402, 0.25], ["K", "8f", 0.1519, 0.0545, 0.3851], ["H", "4a", 0, 0, 0], ["H", "8f", 0.1733, 0.3196, 0.0532], ["H", "8f", 0.2501, 0.0316, 0.734], ["P", "8f", 0.0323, 0.2392, 0.9844], ["P", "8f", 0.1782, 0.3088, 0.6902], ["O", "8f", 0.0095, 0.0786, 0.9212], ["O", "8f", 0.0688, 0.2534, 0.1478], ["O", "8f", 0.0674, 0.3363, 0.6367], ["O", "8f", 0.1012, 0.3144, 0.9544], ["O", "8f", 0.1738, 0.3152, 0.5502], ["O", "8f", 0.2185, 0.1666, 0.788], ["O", "8f", 0.2374, 0.4424, 0.808]], "relaxed_in": "r²SCAN", "starting_structure": "a measured one from the Crystallography Open Database", "slab": {"atoms": 156, "thickness_A": 22.3, "surface_cell": {"a": 9.76, "b": 9.69, "gamma": 68.5}}}, "values": {"surface_energy_J_per_m2": 0.25, "ionisation_energy_eV": 6.82, "electron_affinity_eV": 0.61, "ionisation_energy_hse06_eV": 7.69, "electron_affinity_hse06_eV": 0.33, "gap_at_face_eV": 6.02, "empty_surface_states_below_conduction_bottom_eV": 0.18, "tensile_surface_stress_averaged_over_directions_N_per_m": 0.2, "outer_atoms_move_out_from_slab_middle_A": {"H": -0.67}}, "ground_state": {"method": "r²SCAN", "program": "dft", "energy_above_hull_meV_per_atom": 0, "magnetic_order": "none"}, "notes_on_the_results": {"notes": ["Relaxing moves H atoms by up to 1.8 Å, so the values are of a face that has rearranged, and may no longer end as it was cut.", "The lowest of the face's empty states lies only 0.80 eV under the vacuum level, and so may reach well outside the face.", "The gap at the face isn't converged with thickness: a thinner slab's is at most 5.70 eV.", "The gap is wider than any in our tests, so the band edges may be off by more than in those."]}, "run_times": {"this_property": ["The learned potential PET-OMat, first guess at the structure, which DFT may not use (52 atoms): 12 s on 4 vCPUs (Intel Xeon).", "The learned potential PET-OMat, screening and relaxations of candidate slabs, 7 runs: from 12 s (at most 128 atoms) to 11 min (at most 200 atoms, 6 faces) on 16 vCPUs, summing to 43 min.", "r²SCAN relaxation in a fixed cell, 4 runs (4 k-points, cell with vacuum): from 80 s (104 atoms, 13 steps) to 2.0 min (156 atoms, 10 steps) on 16 vCPUs (AMD EPYC), summing to 6.2 min.", "r²SCAN single point, 20 runs: from 14 s (52 atoms, 3×3×3 k-mesh) to 15 min (260 atoms, 24 k-points, cell with vacuum) on 16 vCPUs, summing to 50 min.", "r²SCAN single point with band energies, 3 runs: from 9 s (52 atoms, 16 k-points, bands at 1 k-point) to 2.3 min (156 atoms, 9 k-points, bands at 14 k-points, cell with vacuum) on 16 vCPUs (AMD EPYC), summing to 3.9 min.", "HSE06 single point with band energies (52 atoms, 16 k-points, bands at 2 k-points): 36 s on 32 vCPUs (Intel Xeon).", "HSE06 single point, 2 runs (104 atoms, 4 k-points, cell with vacuum): 4.2 to 4.3 min each on 16 vCPUs (Intel Xeon).", "Together these used 30 vCPU-hours.", "These runs were for 5 cuts of its faces together."]}}